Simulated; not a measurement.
{"formula": "K2Te", "space_group": "Fm-3m", "property": "relaxed structure and ground state", "method": {"name": "SCAN", "program": "VASP 6.6.1", "in_general": "The crystal is relaxed with density functional theory in VASP, a plane-wave PAW code, using SCAN, a meta-GGA functional, with spin. DFT starts from a learned potential's guess (PET-MAD or PET-OMat) where that lies near the starting structure, and from the starting structure too where the guess goes far. A few collinear magnetic orders are tried wherever a moment survives, and the relaxation keeps the starting symmetry unless such an order lowers it. All this is at 0 K, for perfectly ordered crystals, without zero-point energy, spin–orbit coupling, a Hubbard U or long-range dispersion forces. VASP gives the energies, forces and stresses, and our own optimiser moves the atoms and the cell, with the stress corrected for the finite cutoff.", "caveats": ["Spin–orbit coupling, which is left out, may narrow this gap. In our tests on 257 tellurides, pooled over methods from PBE and r²SCAN to hybrids and G₀W₀, it took 0.2 eV off the gap in the median, and up to 0.6."]}, "structure": {"cell": {"a": 8.15}, "sites": [["K", "8c", 0.25, 0.25, 0.25], ["Te", "4a", 0, 0, 0]], "relaxed_in": "SCAN", "starting_structure": "a measured one from the Crystallography Open Database", "before_relaxation": {"space_group": "Fm-3m", "cell": {"a": 8.152}, "sites": [["K", "8c", 0.25, 0.25, 0.25], ["Te", "4a", 0, 0, 0]]}}, "values": {"volume_Å3_per_atom": 45.12, "density_g_per_cm3": 2.52, "formation_energy_eV_per_atom": -1.183, "band_gap_eV": 2.55, "least_direct_gap_eV": 2.61, "magnetic_order": "none"}, "measured": ["Measured at an unlisted temperature: a = 8.152 Å (Zintl et al., Zeitschrift für Elektrochemie und angewandte physikalische Chemie 40, 588, 1934; COD 1011377). Cells that old were often given in kX units, and so may be 0.2% too short. The relaxed volume is 0.1% smaller."], "notes_on_the_results": {"notes": ["Relaxed K₂Te: space group Fm-3m, 3 atoms in the primitive cell, 45.12 Å³ per atom, 2.52 g/cm³", "Neighbours: K has 4 Te at 3.53 Å [KTe₄ tetrahedron]. Te has 8 K at 3.53 Å [TeK₈ cube].", "Formation energy: −1.183 eV per atom, from bcc K (space group Im-3m) and trigonal Te (space group P3_121).", "Magnetism: no moments survive from a start with parallel spins.", "Band gap (SCAN): 2.55 eV, indirect, from L to Γ. The least direct gap is 2.61 eV, at Γ. Spin–orbit coupling, which is left out, may narrow this gap. In our tests on 257 tellurides, pooled over methods from PBE and r²SCAN to hybrids and G₀W₀, it took 0.2 eV off the gap in the median, and up to 0.6."]}, "run_times": {"this_calculation": ["VASP, SCAN single point (3 atoms, 4×4×4 k-mesh, spin-polarised, light settings): 32 s on 4 vCPUs (Intel Xeon).", "The learned potential PET-OMat, finite-difference Hessian to precondition DFT's relaxation, 2 runs (3 atoms): 8 to 9 s each on 4 vCPUs (AMD EPYC).", "VASP, SCAN relaxation, 2 runs (3 atoms, 3 steps): 62 s (4×4×4 k-mesh) and 80 s (5×5×5 k-mesh) on 4 vCPUs (Intel Xeon).", "VASP, SCAN single point with band energies (3 atoms, 4×4×4 k-mesh, bands at 45 k-points): 76 s on 4 vCPUs (Intel Xeon).", "Together these used 18 vCPU-minutes."]}}